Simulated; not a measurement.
{"formula": "C9H13NO3", "space_group": "P-1", "property": "band gap", "method": {"name": "HSE06, without phonons or spin–orbit coupling, but for the values that name the coupling", "program": "dft", "known_error": "In our tests on crystals of molecules or rare-gas atoms, HSE06's gap was 2 to 4.6 eV narrower than our G₀W₀'s and 3.8 narrower than one measured band gap, though 0.3 above one edge of absorption."}, "notes": ["Coordinates of k are in the reciprocal axes of the conventional cell."], "structure": {"cell": {"a": 6.986, "b": 7.34, "c": 8.619, "alpha": 80.93, "beta": 77.67, "gamma": 69.2}, "sites": [["C", "2i", 0.0416, 0.0589, 0.3003], ["C", "2i", 0.0934, 0.3322, 0.8095], ["C", "2i", 0.1449, 0.6017, 0.1761], ["C", "2i", 0.1811, 0.7995, 0.134], ["C", "2i", 0.1776, 0.1376, 0.7313], ["C", "2i", 0.218, 0.4933, 0.33], ["C", "2i", 0.2691, 0.0362, 0.2454], ["C", "2i", 0.3655, 0.8365, 0.1761], ["C", "2i", 0.4472, 0.3791, 0.3071], ["H", "2i", 0.1326, 0.3058, 0.9292], ["H", "2i", 0.1357, 0.3889, 0.3786], ["H", "2i", 0.1601, 0.441, 0.7428], ["H", "2i", 0.1712, 0.8431, 0.0077], ["H", "2i", 0.1814, 0.5915, 0.4236], ["H", "2i", 0.2236, 0.5098, 0.078], ["H", "2i", 0.2238, 0.1571, 0.6021], ["H", "2i", 0.2817, 0.1582, 0.1571], ["H", "2i", 0.3097, 0.0307, 0.7803], ["H", "2i", 0.3368, 0.0452, 0.3458], ["H", "2i", 0.3293, 0.7639, 0.5815], ["H", "2i", 0.4347, 0.7262, 0.267], ["H", "2i", 0.4865, 0.8323, 0.0721], ["O", "2i", 0.0839, 0.8212, 0.6077], ["O", "2i", 0.4392, 0.6397, 0.822], ["O", "2i", 0.4862, 0.7045, 0.5568], ["N", "2i", -0.001, 0.0706, 0.7677]], "relaxed_in": "r²SCAN+rVV10", "starting_structure": "a measured one from the Crystallography Open Database"}, "values": {"band_gap_eV": 5.97, "gap_type": "indirect", "valence_top_at": "zone-boundary point k = (0, 0.5, 0)", "conduction_bottom_at": "zone-boundary point k = (0.5, 0.5, 0)", "least_direct_gap_eV": 6.03, "least_direct_gap_at": "zone-boundary point k = (0.5, 0.5, 0)", "band_gap_with_spin_orbit_eV": 5.97}, "ground_state": {"method": "r²SCAN+rVV10", "program": "dft", "energy_above_hull_meV_per_atom": 120, "band_gap_eV": 4.88, "magnetic_order": "none"}, "notes_on_the_results": {"notes": ["Spin–orbit coupling doesn't change the gap in r²SCAN on this structure, and so is taken not to change HSE06's.", "The remaining notes are on the crystal's structure and ground state.", "Its volume ends 8% smaller than in the measured structure from which it began. The calculation leaves out thermal and zero-point expansion."]}, "run_times": {"this_property": ["HSE06 single point with band energies (52 atoms, 18 k-points, bands at 7 k-points): 56 s on 16 vCPUs (Intel Xeon).", "r²SCAN single point, 2 runs (52 atoms): 10 s (36 k-points) and 23 s (100 k-points) on 16 vCPUs (Intel Xeon).", "r²SCAN single point with band energies, 3 runs (52 atoms, 36 k-points): from 11 s (bands at 15 k-points) to 28 s (bands at 117 k-points) on 16 vCPUs (Intel Xeon), summing to 59 s.", "r²SCAN+SOC single point with band energies (52 atoms, 36 k-points, with a search for the band edges over many further k-points): 29 s on 16 vCPUs (Intel Xeon).", "Together these used 47 vCPU-minutes.", "Of these, the runs added for a study of the band edges with spin–orbit coupling (methods run: r²SCAN, r²SCAN+SOC) used 32 vCPU-minutes.", "A calculation may also rest on runs that weren't added for it."]}}